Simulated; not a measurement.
{"formula": "Sr2DyNbO6", "space_group": "P2_1/c", "property": "point defect", "of": {"defect": "Dy on Nb's site"}, "method": {"name": "HSE06 supercell at one k-point, with the atoms held where r²SCAN left them after a search in PBEsol, and corrected for its size, with the 4f electrons of Dy held in the core, as many as Dy³⁺ has", "program": "VASP 6.6.1, with our DFT code for the band gap and the permittivities, and pydefect 0.10.1 for the correction", "known_error": "This sort of defect wasn't checked systematically, but donors' levels deeper than 0.1 eV were 0.3 eV from measured ones on average, and anion vacancies' 0.5 eV; any level at which the 4f shell of Dy gains or loses an electron is missing, and so is any charge that needs one; it binds localised holes less deeply than our study in r²SCAN, by up to 2 eV in the widest gaps."}, "notes": ["Charges from +4 to −2 were calculated, in a supercell of 80 atoms whose images lie 11.6 Å apart. There, at one mean-value k-point, away from Γ, VASP relaxed 26 defect structures with PBEsol, and then, with r²SCAN, the best at each charge that the defect held. A relaxation stops, often at its first step in the second functional, once it is predicted to gain under 4 meV more in the first or 8 meV in the second, and that gain is counted. One that runs out of steps may have up to 50 meV left. The size correction (after Kumagai and Oba) uses a static permittivity of 29 to 35 by axis.", "The remaining notes are on the crystal's structure and ground state.", "Dy is calculated as trivalent, with its 4f electrons held in the core, so their moment and levels are left out. Its PAW file is pslibrary's, regenerated with an added f projector that was set by agreement with VASP.", "The gap in r²SCAN is usually too narrow, but the 4f levels that are left out, above all Pr's and Tb's, can really lie inside a wide gap, and make the real one narrower still."], "caution": "Some of these results are doubtful; see the notes after them.", "values": {"stable_charges": null, "transition_levels": null}, "structure": {"cell": {"a": 5.806, "b": 5.887, "c": 10.067, "beta": 125.01}, "sites": [["Sr", "4e", 0.2583, 0.0375, 0.7496], ["Dy", "2a", 0, 0, 0], ["Nb", "2d", 0.5, 0, 0.5], ["O", "4e", 0.1837, 0.0243, 0.2654], ["O", "4e", 0.2676, 0.6968, 0.0416], ["O", "4e", 0.351, 0.2253, 0.0453]], "relaxed_in": "r²SCAN", "starting_structure": "a calculated one from the Open Quantum Materials Database"}, "ground_state": {"method": "r²SCAN", "program": "our DFT code", "energy_above_hull_meV_per_atom": 0, "magnetic_order_without_4f_moments": "none"}, "notes_on_the_results": {"notes": ["VASP then ran HSE06 on six of the defect's structures and on the perfect cell, with the atoms held. Those are the states that were stable in r²SCAN or might become so, and the hybrid hasn't tested any other charge. The valence-band top is the perfect cell's highest level, moved by r²SCAN's step from its k-point to the true top, and the gap of 4.9 eV is HSE06's by our DFT code. The 4f electrons of Dy are held in the core, so any band edge, level or trapping that they would bring is left out.", "Its levels in HSE06 aren't settled, since not every run finished soundly.", "Counting from the valence-band top, the study from r²SCAN's energies, in the same gap, has (+1/0) at 0.17 eV; (0/−1) at 1.19 eV; (−1/−2) at 1.30 eV. That study's energy at a charge of −1 isn't plain r²SCAN's, whose self-interaction tends to spread a carrier. The trapped hole's energy is taken from its orbital, as calculated in the same structure without that carrier. Not all of that study's levels are settled.", "These further numbers aren't settled. By HSE06's own states, at +1, 0, −1 and −2, (+1/0) lies 0.42 eV above the valence-band top, the metastable (−1/−2) lies 0.91 eV above the valence-band top and (0/−2) lies 1.34 eV above the valence-band top."]}, "run_times": {"this_property": ["Our DFT code, r²SCAN single point (20 atoms, 36 k-points): 15 s on 4 vCPUs (AMD EPYC).", "Our DFT code, HSE06 single point with band energies (20 atoms, 24 k-points, bands at 5 k-points): 1.9 min on 16 vCPUs (AMD EPYC).", "Our DFT code, r²SCAN single point with band energies (20 atoms, 64 k-points, bands at 4 k-points): 21 s on 4 vCPUs (AMD EPYC).", "Our DFT code, r²SCAN DFPT Γ-point phonons, permittivity and Born charges with their ground state (20 atoms, 36 k-points, 144-point k-mesh for the field's response in a reduced basis): 8.5 min on 16 vCPUs (AMD EPYC).", "pydefect, finite-size charge corrections, 35 runs: 2 to 5 s each on 4 vCPUs, summing to 91 s.", "Its runs, timed or not, include those on the perfect crystal, and the semilocal search for the defect's structures."]}}